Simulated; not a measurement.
{"material": "amorphous Zr₅₀N₃₅Ta₁₀Si₅", "nominal_atomic_percent": {"N": 35.0, "Si": 5.0, "Ta": 10.0, "Zr": 50.0}, "how_its_cells_were_made": "The learned potential PET-MAD-S 1.6 cooled 6 melts of about 100 atoms (starting temperature 4000 to 4400 K) at 90 to 260 K/ps, with its pressure corrected to DFT's, to 45% of their starting temperature, and then to 300 K in a few ps. VASP, in r²SCAN at one k-point, without spin, then relaxed each glass's atoms and volume at 0 K. Springs keep nitrogen atoms from pairing while a cell is hot, so a real melt might lose that nitrogen as gas. So fast a quench leaves more disorder than a real glass has, and the composition may really crystallise or unmix. A quench can leave far fewer Si–N bonds than a sputtered film has.", "cell": "Number 4 of 6. One cell's values scatter about the glass's.", "atoms_in_the_cell": {"N": 36, "Si": 5, "Ta": 10, "Zr": 51}, "structure": {"method": "A learned potential's quench, relaxed in r²SCAN by VASP.", "cubic_cell_side_angstrom": 11.669, "positions_angstrom": {"N": [[5.86, 10.76, 11.27], [6.52, 3.61, 2.91], [3.52, 10.23, 1.9], [2.23, 0.2, 10.57], [0.53, 5.83, 11.42], [1.55, 2.94, 0.39], [11.33, 0.9, 8.92], [0.57, 7.7, 3.85], [4.51, 6.84, 7.92], [9.52, 5.02, 11.63], [4.45, 4.26, 10.37], [3.65, 4.73, 1.83], [6.36, 8.35, 1.49], [8.68, 0.75, 7.31], [3.58, 7.08, 11.06], [3.96, 7.26, 3.41], [9.28, 10.01, 9.13], [11.6, 8.72, 0.35], [9.31, 7.74, 10.41], [7.25, 3.1, 0.28], [7.74, 2.12, 9.31], [0.62, 4.41, 3.08], [9.58, 7.93, 3.81], [10.21, 4.21, 8.88], [8.53, 5.26, 6.6], [0.93, 1.28, 3.59], [1.16, 9.07, 7.56], [0.91, 11.57, 6.41], [1.87, 4.08, 9.49], [9.84, 11.23, 5.26], [9.64, 2.78, 5.64], [10.81, 6.65, 7.61], [3.9, 1.7, 2.38], [5.02, 1.3, 9.31], [7.1, 5.1, 8.98], [3.74, 0.38, 5.33]], "Si": [[6.77, 8.36, 5.49], [9.46, 0.49, 0.35], [3.98, 3.9, 5.6], [6.62, 11.5, 3.3], [6.17, 2.98, 6.35]], "Ta": [[9.99, 9.66, 11.12], [1.54, 4.59, 5.13], [10.45, 6.83, 0.22], [11.03, 8.66, 2.42], [1.65, 7.57, 0.09], [7.83, 7.38, 2.82], [5.3, 8.93, 7.66], [5.64, 10.89, 5.65], [7.55, 7.61, 11.65], [6.66, 0.64, 7.94]], "Zr": [[10.97, 2.83, 3.91], [5.86, 3.39, 9.1], [2.65, 4.94, 11.39], [2.79, 10.12, 6.3], [8.67, 9.88, 4.06], [0.31, 1.32, 11.26], [10.72, 1.02, 6.65], [11.15, 11.66, 2.52], [1.65, 10.36, 0.42], [4.16, 11.07, 9.72], [5.22, 1.97, 4.05], [7.15, 9.73, 9.79], [9.07, 3.19, 10.76], [9.28, 7.2, 5.92], [2.1, 6.08, 2.81], [8.96, 6.06, 9.07], [2.3, 8.84, 3.29], [8.16, 1.09, 5.21], [0.31, 2.9, 8.73], [10.75, 4.6, 6.53], [6.43, 5.76, 6.93], [7.89, 4.93, 1.39], [8.09, 4.18, 4.58], [0.84, 7.18, 6.03], [4.84, 6.65, 1.37], [4.14, 1.42, 7.2], [11.45, 4.21, 0.94], [3.15, 4.91, 8.0], [4.81, 0.14, 1.3], [8.6, 10.17, 7.03], [7.59, 10.26, 1.11], [5.34, 6.28, 9.92], [2.71, 8.0, 8.86], [8.55, 3.21, 7.6], [5.22, 3.31, 1.09], [3.93, 7.15, 5.7], [10.68, 6.02, 3.52], [1.19, 11.25, 8.61], [10.92, 8.61, 8.48], [6.65, 1.11, 10.92], [5.32, 9.09, 3.21], [1.78, 1.8, 5.73], [5.2, 5.19, 3.67], [4.5, 8.99, 0.05], [0.39, 5.75, 9.22], [2.24, 3.0, 2.42], [2.7, 0.05, 3.42], [7.91, 1.91, 2.13], [3.11, 2.27, 10.22], [9.34, 0.44, 9.36], [11.52, 9.95, 5.52]]}}, "density": {"method": "The volume that VASP's r²SCAN gave after the learned potential's quench.", "known_error": "Against 31 measured amorphous metals it was 3% high on average, and its root-mean-square error in a change was 9%.", "g_per_cm3": 7.43}, "resistivity": {"method": "Calculated by the Kubo–Greenwood formula, in r²SCAN without spin, by our plane-wave PAW DFT code, at 500 eV on a shifted 3×3×3 mesh. The formula's delta function is broadened to a half-width of 0.1 eV at 1/e of its height. The conductivity is averaged over the axes. The structure is VASP's relaxed one, with no thermal motion, so the temperature enters only by the Fermi function. Spin–orbit coupling, localisation beyond the cell, and a real sample's impurities, voids and surfaces are left out.", "known_error": "It narrowly missed our bar on 93 measured amorphous metals with under 40% of Mn, Fe and Co. It was about 10% low on average, and the root-mean-square error of the logarithm was 26% (32% among films), against 53% for one constant. By a split made afterwards, the 71 that are based on transition metals give 21% against 28%, with 83% of clearly different pairs in the right order, where our bar is 85%. All ten that measure over 300 µΩ cm came out at 0.4 to 0.7 of that. Only one of the 93 held nitrogen, and none was a boride or phosphide of an early transition metal.", "at_300_k_microohm_cm": 267.0, "at_other_broadenings_microohm_cm": {"0.05 eV": 278.0, "0.2 eV": 259.0, "0.4 eV": 237.0}, "notes_on_the_results": {"cautions": ["The ten checked alloys that were calculated at over 200 µΩ cm came out at 0.5 to 1.4 of their measured values, and mostly too low."]}}, "density_of_states": {"method": "Our sums over the same levels, in r²SCAN without spin, by our plane-wave PAW DFT code, each broadened by exp(−x²/s²) with s = 0.15 eV, and counting both spins.", "known_error": "It wasn't checked against measurements. A measured Sommerfeld coefficient is larger than the bare one, by the electrons' coupling to vibrations and spins.", "at_the_fermi_level_per_ev_and_atom": 0.43}, "run_times": ["r²SCAN ground state and Kubo–Greenwood sums in our DFT code (102 atoms): 218 s on 16 vCPUs (AMD EPYC)."]}